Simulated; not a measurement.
{"formula": "Ni3Pd3Se8", "space_group": "R-3m", "property": "relaxed structure and formation energy", "method": {"name": "r²SCAN", "program": "dft", "known_error": "On magnetic metals in our tests, it missed measured formation enthalpies by 0.08 eV per atom and volumes by 2% on average. Its competing phases and elements may have used any of our builds. Put on one zero, their energies agreed within 0.13 meV per atom in nine of ten, but about one magnetic run in fifty ended in another state."}, "notes": ["A learned potential took the relaxation's first steps, and DFT finished it. No distortion of lower symmetry was looked for, except any that an order of spins or orbitals brings, so the crystal may be unstable against one.", "The hull is built from a list of measured and predicted phases of these elements, in the same method. Most of those were relaxed by a learned potential and then loosely by DFT, which in a few left the potential's cell as it was.", "In our tests the cohesive energies of 22 transition metals missed by 0.4 eV per atom on average, and a compound carries its elements' errors in proportion.", "The states at the Fermi level are averaged over about 0.1 eV.", "A label such as Ni1 counts that element's sites, in the structure's order.", "The formation energy is relative to ferromagnetic fcc Ni, fcc Pd (ferromagnetic in r²SCAN, unlike the real metal; the moments lower that metal by about 10 meV per Pd atom) and trigonal Se.", "Our list of phases has no other structure of this formula, so none was compared.", "Without a U, r²SCAN can turn an insulating sulfide or selenide with moments into a metal, as r²SCAN did GaV₄S₈ in our tests, though most such metals had no gap in HSE06 either.", "r²SCAN can give a metal moments that are too large, or that the real one lacks, and can choose the wrong order."], "caution": "Some of these results are doubtful; see the notes after them.", "structure": {"cell": {"a": 7.255, "c": 17.665}, "sites": [["Ni", "3a", 0, 0, 0], ["Ni", "6c", 0, 0, 0.376], ["Pd", "9d", 0.5, 0, 0.5], ["Se", "6c", 0, 0, 0.2462], ["Se", "18h", 0.1578, 0.8422, 0.0818]], "relaxed_in": "r²SCAN", "before_relaxation": {"source": "a calculated one from the Alexandria database", "space_group": "R-3m", "cell": {"a": 7.289, "c": 17.891}, "sites": [["Ni", "3a", 0, 0, 0], ["Ni", "6c", 0, 0, 0.3754], ["Pd", "9d", 0.5, 0, 0.5], ["Se", "6c", 0, 0, 0.2459], ["Se", "18h", 0.1568, 0.8432, 0.0809]]}}, "values": {"formation_energy_eV_per_atom": -0.333, "energy_above_hull_meV_per_atom": 32, "cohesive_energy_eV_per_atom": 3.65, "band_gap_eV": 0.0, "states_at_fermi_level_per_eV_per_atom": 0.54, "unenhanced_sommerfeld_coefficient_mJ_per_K2_per_mol_of_atoms": 1.26, "density_g_per_cm3": 6.97, "volume_Å3_per_atom": 19.17, "magnetic_order": "ferrimagnetic", "kind_of_order_is_decided_in_this_method": false, "net_moment_μB_per_formula_unit": 0.43, "dimensions_of_bonding": 3, "is_polar": false, "nearest_neighbours_Å": {"Ni–Se": 2.29, "Pd–Se": 2.52}, "neighbours": {"Ni1": "6 Se at 2.45 Å [NiSe₆ octahedron]", "Ni2": "4 Se (1 at 2.29 and 3 at 2.31 Å) [NiSe₄ tetrahedron]", "Pd": "6 Se (2 at 2.52 and 4 at 2.53 Å) [PdSe₆ octahedron, angles 85 to 95°]", "Se1": "1 Ni at 2.29 Å and 3 Pd at 2.52 Å", "Se2": "2 Ni at 2.31 and 2.45 Å and 2 Pd at 2.53 Å"}, "shortest_distances_of_other_pairs_Å": {"Ni–Pd": 3.61, "Pd–Pd": 3.63}, "lowest_mixture_of_other_formulas": [{"formula": "Ni3Se4", "space_group": "Fd-3m", "share_of_atoms": 0.5, "formation_energy_eV_per_atom": -0.368, "structure_is_from": "the Materials Project"}, {"formula": "PdSe", "space_group": "P4_2/m", "share_of_atoms": 0.286, "formation_energy_eV_per_atom": -0.389, "structure_is_from": "the Materials Project"}, {"formula": "PdSe2", "space_group": "Pbca", "share_of_atoms": 0.214, "formation_energy_eV_per_atom": -0.325, "structure_is_from": "the Materials Project"}], "energy_above_that_mixture_meV_per_atom": 32}, "notes_on_the_results": {"notes": ["Through its 6 Se, Ni1 shares edges with 6 Pd, and corners with 6 Ni (Ni–Se–Ni 126°). Through its 4 Se, Ni2 shares corners with 3 Ni (Ni–Se–Ni 126°) and 9 Pd. Through its 6 Se, Pd shares edges with 2 Ni and 4 Pd, and corners with 6 Ni.", "The magnetic order is undecided, since the lowest states are too close to rank with confidence."]}, "run_times": {"relaxation_and_ground_state": ["The learned potential PET-OMat, first guess at the structure, which DFT may not use (14 atoms): 8 s on 4 vCPUs (Intel Xeon).", "r²SCAN single point, 11 runs (14 atoms): from 15 s (50 k-points, spin-polarised) to 44 s (5×5×5 k-mesh, spin-polarised, light settings) on 4 vCPUs (AMD EPYC), summing to 4.6 min.", "r²SCAN single point, 10 runs (spin-polarised): from 12 s (14 atoms, 400 k-points) to 57 s (28 atoms, 200 k-points) on 16 vCPUs (AMD EPYC), summing to 4.8 min.", "r²SCAN relaxation (14 atoms, 196 k-points, spin-polarised, 5 steps): 31 s on 16 vCPUs (AMD EPYC).", "r²SCAN single point with band energies (14 atoms, 400 k-points, bands at 101 k-points, spin-polarised): 38 s on 16 vCPUs (AMD EPYC).", "Together these used 1.9 vCPU-hours."]}}